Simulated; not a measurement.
{"formula": "MoCoGe", "space_group": "Pnma", "property": "electric field gradients and quadrupole couplings", "method": {"name": "r²SCAN", "program": "dft", "known_error": "In our tests on 74 crystals, none a known magnet or with a U, 83 quadrupole couplings lay typically 10% from the measured ones, but small ones can be far off, and in four salts with nearly degenerate d orbitals Fe's Mössbauer splittings were mostly 1.6 to 3 times too large."}, "notes": ["The gradients are for atoms at rest. Vzz is the tensor's principal value of largest size. A coupling is the size of eQVzz/h, for the isotope's tabulated quadrupole moment Q (Stone, IAEA, INDC(NDS)-0833, 2021).", "The gradients are those of the magnetic state, whose order, uneven filling of the orbitals or slight distortion can give a site a gradient or an asymmetry that the structure's symmetry forbids. Where it makes a site's atoms differ, the largest is given. An NQR line leaves out the hyperfine field of that order, which would split it.", "The remaining notes are on the crystal's structure and ground state.", "r²SCAN puts the magnetic metals Cr, Fe and Co too low in energy beside many of their compounds, so one that has been made can seem unstable, most of all where that element is among its competing phases.", "r²SCAN can give a metal moments that are too large, or that the real one lacks, and can choose the wrong order."], "caution": "Some of these results are doubtful; see the notes after them.", "structure": {"cell": {"a": 6.054, "b": 3.771, "c": 6.978}, "sites": [["Mo", "4c", 0.0218, 0.25, 0.1849], ["Co", "4c", 0.1439, 0.25, 0.561], ["Ge", "4c", 0.2653, 0.25, 0.8819]], "relaxed_in": "r²SCAN", "starting_structure": "a calculated one from the Open Quantum Materials Database"}, "values": {"sites": {"Mo": {"Vzz_1e21_V_per_m2": 4.47, "asymmetry": 0.79, "isotope": "95Mo", "quadrupole_coupling_size_MHz": 2.38, "highest_NQR_line_MHz": 0.65}, "Co": {"Vzz_1e21_V_per_m2": 1.5, "asymmetry": 0.29, "Vzz_axis": "towards a neighbouring Ge", "isotope": "59Co", "quadrupole_coupling_size_MHz": 15.3, "highest_NQR_line_MHz": 3.24}, "Ge": {"Vzz_1e21_V_per_m2": -1.91, "asymmetry": 0.83, "isotope": "73Ge", "quadrupole_coupling_size_MHz": 9.03, "highest_NQR_line_MHz": 1.42}}}, "ground_state": {"method": "r²SCAN", "program": "dft", "energy_above_hull_meV_per_atom": 50, "magnetic_order": "ferromagnetic"}, "notes_on_the_results": {"notes": ["By Löwdin's projections, Co's d orbitals hold 7.95 electrons, and dxy + dx²−y² − (dxz + dyz)/2 − dz² is +0.07, with z along the axis of Vzz. These counts move charge from anions to cations, so they compare only between sites with like neighbours, and to about 0.03 electron. A positive imbalance makes Vzz more positive, but uneven p orbitals, which aren't counted, often outweigh it.", "At Mo and Ge, a coarser mesh of k-points may change the gradient by up to a quarter, or by 0.04 × 10²¹ V/m² where it is small.", "Where the asymmetry is near 1, Vzz's sign and axis say little."]}, "run_times": {"this_property": ["r²SCAN single point with electric field gradients, 2 runs (12 atoms, spin-polarised): 48 s (540 k-points) and 84 s (1,232 k-points) on 16 vCPUs (AMD EPYC).", "r²SCAN single point (12 atoms, 540 k-points, spin-polarised): 52 s on 16 vCPUs (AMD EPYC).", "Together these used 49 vCPU-minutes."]}}